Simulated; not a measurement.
{"formula": "HfAu2", "space_group": "I4/mmm", "property": "magnetic moments under pressure", "method": {"name": "r²SCAN, from cells of slightly less and more volume with the shape and atoms relaxed, at 0 K", "program": "dft", "known_error": "In our tests of r²SCAN on three strongly magnetic metals, the net moment's fall with pressure was within 12% of the measured one in two of them, but three times too small in YFe₂, and in 29 crystals whose d ln m/d ln V was 1 or more, another meta-GGA found no magnetic order in half, and typically differed by a factor of two in the rest."}, "notes": ["The values leave out spin–orbit coupling."], "caution": "Some of these results are doubtful; see the notes after them.", "structure": {"cell": {"a": 3.553, "c": 8.722}, "sites": [["Hf", "2a", 0, 0, 0], ["Au", "4e", 0, 0, 0.3325]], "relaxed_in": "r²SCAN", "starting_structure": "a calculated one from the Materials Project"}, "values": {"log_moment_slope_with_log_volume": null, "hydrostatic_bulk_modulus_GPa": 168}, "ground_state": {"method": "r²SCAN", "program": "dft", "energy_above_hull_meV_per_atom": 0, "magnetic_order": "ferromagnetic", "kind_of_order_is_decided_in_this_method": false}, "notes_on_the_results": {"notes": ["With 2% less and more volume (steps of 0.02 in ln V), and the shape and atoms relaxed, in the same magnetic order, the pressure changes by +3.53 and −3.18 GPa, which is a bulk modulus of 168 GPa. Each 1% of volume changes a by 0.39% and c by 0.22%.", "The integral of the spin density's size, which is 0.07 μB per atom, changes by −0.03% when squeezed and by −0.68% when stretched. Those make no single slope, as where the spin state changes. The squeezed side alone gives a d ln m/d ln V of 0.01 and the stretched side −0.34, and neither counts as a result.", "In this method a strain lowers the structure's energy, so it is mechanically unstable, and these results are for it with its symmetry kept.", "The remaining notes are on the crystal's structure and ground state.", "The magnetic order is undecided, since the lowest states are too close to rank with confidence. DFT often gives a metal weak moments that the real one lacks, so this one's may not be real."]}, "run_times": {"this_property": ["r²SCAN relaxation in a fixed cell, 5 runs (3 atoms, 4,000 k-points, spin-polarised): from 26 s to 52 s (both of those: 1 step) on 16 vCPUs, summing to 3.5 min."]}}